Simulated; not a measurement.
{"formula": "SrAu2O4", "space_group": "I4_1/a", "property": "orbital make-up of the electronic states", "method": {"name": "r²SCAN, with Löwdin's projections of the states", "program": "our DFT code", "known_error": "In our tests on 61 crystals, our DFT code and VASP agreed within 0.05 eV on a centre and 1 point on a share nine times in ten, but another choice of orbitals often changes a share by 10 to 60% of itself, and typically moves a centre by 0.1 eV, or by 0.3 for an early metal's d and 0.7 for a metal's p."}, "notes": ["Our DFT code projects the states on free atoms' orbitals, made orthogonal by Löwdin's method, and our own script averages over energy, so counts and shares are approximate.", "A shell's centre is the mean energy of the middle 80% of its filled states, over all its element's atoms, and its marks are the means around their 10% and 90% points. Its count includes its share of the bonds, so a formally empty shell has one too.", "What a shell has below the lowest energy that is counted, as in the 2s bands of N, O and F, is left out, so its count can be short.", "Energies are from the valence-band top, and states are counted down to −12 eV. A shell may have gaps between its marks, so its centre is a mean and needn't be a level. Weight in a distant band can pull a mark far out, and the centre too.", "The shares of the highest filled and the lowest empty state are means over any states that are degenerate with them. Those within 0.3 eV can differ, since a flatter band nearby can outweigh that state.", "The rest of the states lies in shells that aren't named, such as most elements' outer s, or in no orbital, as between the atoms. Most metals' empty p shells aren't projected on, so their neighbours' counts and shares take in part of that weight.", "The empty d shell of Sr is projected on for the shares, and not for the counts.", "The d shell of Sr is wide enough to take in part of the neighbours' states, so its weight in the filled states can be too high.", "These states are calculated without spin–orbit coupling, which would split Au 5d.", "The remaining notes are on the crystal's structure and ground state.", "In our tests on compounds of Rh, Ir, Pd, Pt or Au with oxygen or a halogen, the gap in r²SCAN was typically 30 to 50% narrower than HSE06's, which may itself be too wide.", "With spin–orbit coupling a gap in r²SCAN is usually too narrow, so it needn't be nearer the real one than the gap without."], "structure": {"origin_choice": 2, "cell": {"a": 6.212, "c": 10.189}, "sites": [["Sr", "4a", 0, 0.25, 0.125], ["Au", "8d", 0, 0, 0.5], ["O", "16f", 0.151, 0.4692, 0.3269]], "relaxed_in": "r²SCAN", "starting_structure": "a measured one from the Crystallography Open Database"}, "values": {"filled_shells": {"Au 5d": {"electrons_per_atom": 8.8, "centre_eV": -3.89, "lower_mark_eV": -6.3, "upper_mark_eV": -1.0}, "O 2p": {"electrons_per_atom": 5.0, "centre_eV": -2.84, "lower_mark_eV": -6.2, "upper_mark_eV": -0.6}}, "shares_within_0.3_eV_of_the_valence_band_top_percent": {"O 2p": 65, "Au 5d": 30, "Sr 4d": 2, "the rest": 2}, "shares_within_0.3_eV_of_the_conduction_band_bottom_percent": {"O 2p": 45, "Au 5d": 42, "Sr 4d": 4, "the rest": 9}, "shares_of_the_highest_filled_state_percent": {"O 2p": 64, "Au 5d": 32, "Sr 4d": 2, "the rest": 2}, "shares_of_the_lowest_empty_state_percent": {"Au 5d": 43, "O 2p": 43, "Sr 4d": 5, "the rest": 9}}, "ground_state": {"method": "r²SCAN", "program": "our DFT code", "energy_above_hull_meV_per_atom": 0, "magnetic_order": "none"}, "run_times": {"this_property": ["Our DFT code, r²SCAN single point with density of states, 2 runs (14 atoms, 5×5×5 k-mesh, 11×11×11 k-mesh for the density of states): 12 to 27 s each on 16 vCPUs (AMD EPYC).", "Of these, the runs added for the analysis of the shells used 3.2 vCPU-minutes.", "Of these, the runs added for the analysis of the band edges used 7.2 vCPU-minutes."]}}